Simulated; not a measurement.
{"formula": "La4Ru2Sn", "space_group": "Cc", "property": "Mössbauer parameters", "of": {"nucleus": "99Ru"}, "method": {"name": "r²SCAN", "program": "dft", "known_error": "In our tests its isomer shifts missed 11 measured ones by 0.06 mm/s on average, of a range of 1.9."}, "notes": ["The parameters are for atoms at rest. Velocities are for the γ ray of 89.4 keV. The coupling is eQVzz, for the excited level's tabulated quadrupole moment Q of +231 mb (Stone, IAEA, INDC(NDS)-0833, 2021). A site's number counts its element's sites in the structure's order.", "The isomer shift is against Ru metal, from the density at the nucleus by a straight line that is fitted to the measured shifts of 11 sites. Four of those are complex ions, which we calculated in salts of our own choice. We haven't compared this nucleus's calculated couplings with measured ones.", "Spin–orbit coupling is left out, which can move the gradients at and beside Sn. In our tests it moved some heavy elements' by next to nothing, and Bi's in Bi₂Se₃ by over half."], "values": {"sites": {"Ru1": {"isomer_shift_mm_per_s": 0.0, "quadrupole_coupling_mm_per_s": -1.32, "Vzz_1e21_V_per_m2": -17.1, "asymmetry": 0.45, "Vzz_axis": "at 85° to its shortest bond (to La)"}, "Ru2": {"isomer_shift_mm_per_s": 0.03, "quadrupole_coupling_mm_per_s": -1.26, "Vzz_1e21_V_per_m2": -16.3, "asymmetry": 0.14, "Vzz_axis": "at 90° to its shortest bond (to La)"}}, "mean_isomer_shift_mm_per_s": 0.01}, "structure": {"cell": {"a": 8.8, "b": 15.772, "c": 6.984, "beta": 124.99}, "sites": [["La", "4a", 0, 0.0427, 0], ["La", "4a", 0.0043, 0.4307, 0.2989], ["La", "4a", 0.1127, 0.2048, 0.6102], ["La", "4a", 0.2872, 0.2279, 0.2461], ["Ru", "4a", 0.3226, 0.0963, 0.9731], ["Ru", "4a", 0.4123, 0.3342, 0.6515], ["Sn", "4a", 0.1908, 0.3855, 0.8801]], "relaxed_in": "r²SCAN", "starting_structure": "a calculated one from the Alexandria database"}, "ground_state": {"method": "r²SCAN", "program": "dft", "energy_above_hull_meV_per_atom": 71, "magnetic_order": "none"}, "notes_on_the_results": {"notes": ["By Löwdin's projections, Ru1's d orbitals hold 7.55 electrons, and dxy + dx²−y² − (dxz + dyz)/2 − dz² is +0.02, with z along the axis of Vzz; Ru2's d orbitals hold 7.54 electrons, and dxy + dx²−y² − (dxz + dyz)/2 − dz² is −0.05, with z along the axis of Vzz. These counts move charge from anions to cations, so they compare only between sites with like neighbours, and to about 0.03 electron. A positive imbalance makes Vzz more positive, but uneven p orbitals, which aren't counted, often outweigh it."]}, "run_times": {"this_property": ["r²SCAN single point with electric field gradients, 2 runs (14 atoms): 32 s (245 k-points) and 42 s (504 k-points) on 16 vCPUs (AMD EPYC).", "r²SCAN single point (14 atoms, 245 k-points): 51 s on 16 vCPUs (Intel Xeon).", "Together these used 33 vCPU-minutes."]}}